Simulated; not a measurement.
{"material": "amorphous SiO₂/largely crystalline HfO₂ with an oxide layer of 50% In and 50% Nb", "family": "dipole layers between amorphous silica and largely crystalline hafnia", "design": {"dopant": "Nb", "codopant": "In", "share": 50}, "added_cations_1e14_per_cm2": {"In": 3.63, "Nb": 3.63}, "method": "Learned potentials made this structure. NEP89 quenched the two films, and PET-MAD relaxed them, and then, with every mass set to 25 u, melted the middle of the stack at 5000 K, held it at 3200 K for 4.5 ps, cooled it to 1400 K in 9 ps and then to 100 K, and relaxed it. r²SCAN at 500 eV (PAW, Γ point, dipole correction) then relaxed it for up to 12 steps, towards 0.12 eV/Å. Atoms tagged 0 stayed where the potentials put them, and those tagged 2 moved as one body. The undoped stacks' and crystalline oxides' values were calculated beforehand in the DFT code, with the same PAW files. A threshold shift is the vacuum step of a blank, which is the same stack with a layer of HfO₂, less this stack's.", "check_against_measurements": "This method missed its check: for six elements, differences between mean shifts were 0.32 V off, where 0.25 was allowed and predicting no change gives 0.44. That supports a large change's direction, and not its size. The other quantities are unchecked. No measured shift was compared for In. No measured shift was compared for Nb.", "limits": "There is no silicon channel, gate metal or fixed charge, and the layer was put at the interface by hand. The potentials have no explicit long-range electrostatics. PET-MAD's energies favour large dipoles more than r²SCAN's do, so it probably exaggerates differences between layers. The slab's free faces can set its gap. The melt's height is fixed by an assumed volume for each oxide, which the added thickness mostly repeats.", "note": "This is one small glass. Its step scatters from glass to glass by 0.6 to 1.2 V, depending on the layer, so only the mean of many is a prediction. A state's shares are as the DFT code divides it among the atoms, and another division would give other shares.", "zero_of_the_shifts": "The blank only adds HfO₂ to HfO₂, which should shift nothing, yet its vacuum step lies 0.26 ± 0.05 V from that of the stack with no layer, for an unknown cause. So the zero of these shifts is unsure by about that much, and those from the blank were mostly more negative than the measured ones. This layer's mean shift is negative from the blank and positive from the stack with no layer, so the calculation doesn't show which way it moves a threshold.", "threshold_shift_of_all_cells_V": {"mean": -0.036, "standard_error": 0.068, "cells": 126, "mean_from_the_stack_with_no_layer": 0.229}, "r2SCAN": {"vacuum_step_hafnia_less_silica_eV": -1.496, "slab_gap_eV": 3.225, "highest_filled_state_shares": {"O": 0.93, "Si": 0.0, "Hf": 0.05, "In": 0.01, "Nb": 0.0}, "lowest_empty_state_shares": {"O": 0.33, "Si": 0.0, "Hf": 0.04, "In": 0.08, "Nb": 0.54}, "threshold_shift_V": -0.088, "largest_force_left_eV_per_angstrom": 0.357, "dopants": {"In": {"effective_coordination_number": 4.72, "oxygen_bond_angstrom": 2.105, "share_of_its_oxygens_on_Si": 0.35, "share_of_its_oxygens_on_Hf": 0.47}, "Nb": {"effective_coordination_number": 5.21, "oxygen_bond_angstrom": 1.953, "share_of_its_oxygens_on_Si": 0.24, "share_of_its_oxygens_on_Hf": 0.62}}, "Si_O_Si_bridges": 43, "oxygens_on_one_Si": 10, "O_O_bonds": 0}, "structure_from_the_learned_potentials": {"cell_angstrom": [10.5, 10.5, 29.0], "elements": "O O Si O O O O Si O O O Si O O O Si O Si Si O O O O O O O Si O Si Si O O O Si O O Si O Si O Si O O O O Si O O Si O Si O O O O Si O O Si O O Si Si O O Si Si O Si Si O O O Hf O Hf O Hf Hf Hf Hf Hf O O O O O Hf O O O O O O O Hf O Hf O Hf O Hf O O Hf O Hf O Hf O O O Hf O O O O Hf O O O O O Hf O Hf Hf O O O Hf O Hf O O O O Hf O Hf O O O O O In O Nb O Nb In O Nb O O In O O O O O O O O O Nb In O", "tags": "011101100111100111110100110110010101000001100110000011000111101100001101111222121222221211121211222122211122121111222122121211211211111122222121111111111111111111111111", "positions_angstrom": [[8.967, 6.445, 8.119], [10.16, 8.871, 12.236], [0.324, 4.466, 11.355], [5.085, 6.77, 9.653], [9.405, 0.626, 8.006], [8.029, 7.857, 13.375], [9.526, 4.718, 10.317], [9.169, 3.607, 6.25], [5.308, 5.463, 5.292], [5.904, 1.809, 14.727], [6.946, 9.634, 11.84], [7.34, 8.084, 11.83], [3.816, 7.908, 11.632], [7.286, 8.563, 7.883], [1.901, 3.538, 7.532], [0.645, 10.046, 11.766], [8.776, 0.327, 10.512], [2.019, 4.357, 8.953], [9.772, 10.323, 9.352], [2.987, 9.411, 9.651], [4.008, 9.13, 7.372], [3.607, 4.721, 9.055], [6.119, 5.39, 7.724], [0.86, 5.498, 8.793], [4.405, 0.131, 11.433], [7.734, 1.524, 12.746], [3.455, 10.267, 8.368], [9.477, 0.972, 14.72], [3.375, 9.394, 11.219], [6.698, 5.622, 6.173], [3.082, 10.198, 5.21], [0.661, 10.428, 10.167], [2.336, 0.606, 7.544], [7.512, 0.605, 11.439], [7.866, 4.524, 5.825], [0.004, 3.531, 12.668], [9.377, 0.523, 6.379], [7.292, 7.122, 5.817], [1.704, 3.716, 5.93], [3.676, 7.601, 5.077], [1.979, 0.696, 5.949], [2.143, 9.652, 12.205], [6.15, 7.037, 12.041], [3.804, 6.419, 7.256], [4.608, 0.813, 8.89], [4.489, 3.72, 12.124], [6.507, 1.399, 10.484], [8.884, 2.026, 5.926], [8.414, 7.812, 8.794], [9.402, 3.874, 7.836], [4.685, 5.792, 8.448], [0.396, 0.261, 5.801], [1.521, 3.767, 10.414], [3.324, 3.383, 13.17], [2.661, 4.949, 5.367], [9.754, 5.168, 8.74], [0.123, 4.007, 5.568], [0.705, 5.915, 11.969], [6.948, 2.574, 13.73], [4.298, 5.26, 11.68], [7.994, 7.641, 10.395], [7.172, 8.71, 6.249], [7.161, 7.998, 14.867], [4.35, 2.734, 10.833], [8.358, 9.813, 5.88], [4.127, 9.036, 5.756], [3.829, 6.07, 5.674], [2.122, 2.226, 5.373], [4.8, 6.706, 11.249], [4.918, 1.292, 10.405], [5.762, 9.239, 5.583], [9.693, 8.78, 8.884], [0.345, 4.41, 20.221], [9.261, 5.694, 19.696], [5.418, 1.95, 18.171], [3.89, 9.369, 22.389], [0.389, 5.488, 23.869], [2.137, 1.533, 23.492], [3.863, 8.386, 18.454], [7.386, 4.125, 22.399], [5.691, 5.905, 19.892], [2.138, 6.785, 23.497], [9.128, 5.536, 21.917], [7.39, 7.933, 23.923], [9.126, 0.285, 21.905], [0.388, 7.931, 23.919], [2.166, 4.249, 18.344], [0.388, 4.122, 22.394], [7.412, 6.962, 19.989], [2.136, 7.223, 18.237], [7.293, 1.617, 20.1], [5.641, 8.255, 22.108], [9.084, 9.806, 18.346], [2.137, 5.534, 21.913], [7.419, 4.458, 16.843], [9.316, 10.32, 16.332], [7.386, 2.68, 23.921], [7.388, 9.371, 22.389], [9.134, 3.009, 22.105], [7.472, 8.362, 18.555], [9.137, 8.255, 22.105], [0.387, 9.37, 22.39], [7.382, 0.238, 23.863], [0.414, 6.931, 20.053], [2.111, 0.133, 16.532], [0.377, 9.673, 20.238], [9.134, 1.535, 23.491], [5.636, 3.009, 22.107], [2.145, 0.629, 19.874], [5.639, 5.537, 21.915], [3.783, 4.318, 20.273], [3.974, 9.634, 20.167], [0.425, 2.924, 18.059], [8.105, 3.488, 14.47], [3.889, 0.235, 23.862], [2.14, 3.006, 22.102], [0.388, 2.678, 23.914], [9.127, 0.722, 19.831], [5.635, 0.286, 21.903], [3.888, 7.93, 23.919], [7.502, 4.469, 20.168], [2.138, 8.256, 22.105], [5.677, 7.159, 18.043], [5.64, 6.784, 23.501], [3.917, 6.863, 19.969], [0.424, 8.382, 18.568], [5.636, 1.531, 23.492], [7.315, 9.596, 20.205], [9.628, 6.032, 14.912], [0.38, 0.238, 23.862], [5.626, 0.548, 19.78], [3.867, 1.76, 20.075], [2.089, 5.743, 19.774], [0.325, 1.051, 17.094], [2.134, 9.757, 18.417], [0.484, 1.737, 19.839], [7.385, 5.488, 23.879], [9.137, 6.786, 23.501], [3.885, 2.678, 23.921], [3.888, 4.122, 22.396], [2.135, 0.283, 21.909], [9.192, 7.273, 18.275], [3.888, 5.488, 23.871], [4.122, 3.986, 16.486], [9.767, 4.701, 17.816], [3.872, 2.678, 14.929], [7.346, 0.535, 16.539], [3.848, 3.207, 18.625], [5.972, 3.542, 12.822], [0.236, 2.091, 13.968], [7.188, 3.128, 18.52], [5.419, 4.509, 18.493], [9.08, 4.544, 15.84], [0.367, 0.942, 12.52], [9.022, 2.222, 18.379], [5.59, 5.463, 16.537], [0.548, 9.148, 16.422], [8.164, 8.509, 16.046], [3.967, 0.951, 15.995], [6.433, 6.604, 15.111], [3.797, 9.152, 16.579], [2.47, 1.815, 17.985], [5.754, 9.74, 18.112], [6.05, 9.24, 14.803], [0.039, 3.348, 15.795], [5.618, 10.496, 16.16], [10.133, 7.083, 13.189], [1.81, 1.524, 14.832]]}, "structure_after_r2SCAN": {"cell_angstrom": [10.5, 10.5, 29.0], "elements": "O O Si O O O O Si O O O Si O O O Si O Si Si O O O O O O O Si O Si Si O O O Si O O Si O Si O Si O O O O Si O O Si O Si O O O O Si O O Si O O Si Si O O Si Si O Si Si O O O Hf O Hf O Hf Hf Hf Hf Hf O O O O O Hf O O O O O O O Hf O Hf O Hf O Hf O O Hf O Hf O Hf O O O Hf O O O O Hf O O O O O Hf O Hf Hf O O O Hf O Hf O O O O Hf O Hf O O O O O In O Nb O Nb In O Nb O O In O O O O O O O O O Nb In O", "tags": "011101100111100111110100110110010101000001100110000011000111101100001101111222121222221211121211222122211122121111222122121211211211111122222121111111111111111111111111", "positions_angstrom": [[8.967, 6.445, 8.119], [10.25, 8.956, 12.244], [0.342, 4.551, 11.347], [5.074, 6.794, 9.642], [9.405, 0.626, 8.006], [8.144, 7.819, 13.312], [9.532, 4.744, 10.318], [9.169, 3.607, 6.25], [5.308, 5.463, 5.292], [5.974, 1.757, 14.563], [6.977, 9.574, 11.769], [7.434, 8.036, 11.797], [4.018, 8.022, 11.704], [7.286, 8.563, 7.883], [1.901, 3.538, 7.532], [0.738, 10.066, 11.635], [8.888, 0.219, 10.498], [2.019, 4.365, 8.95], [9.836, 10.26, 9.282], [3.1, 9.402, 9.682], [4.008, 9.13, 7.372], [3.605, 4.731, 9.054], [6.119, 5.39, 7.724], [0.86, 5.498, 8.793], [4.457, 0.262, 11.458], [7.736, 1.505, 12.581], [3.455, 10.267, 8.368], [9.553, 0.774, 14.318], [3.497, 9.463, 11.244], [6.698, 5.622, 6.173], [3.082, 10.198, 5.21], [0.767, 10.304, 10.01], [2.336, 0.606, 7.544], [7.567, 0.522, 11.322], [7.866, 4.524, 5.825], [0.017, 3.592, 12.634], [9.377, 0.523, 6.379], [7.292, 7.122, 5.817], [1.704, 3.716, 5.93], [3.676, 7.601, 5.077], [1.979, 0.696, 5.949], [2.213, 9.684, 12.17], [6.274, 6.957, 11.982], [3.804, 6.419, 7.256], [4.608, 0.813, 8.89], [4.536, 3.767, 12.032], [6.606, 1.296, 10.311], [8.884, 2.026, 5.926], [8.414, 7.812, 8.794], [9.402, 3.874, 7.836], [4.685, 5.792, 8.448], [0.396, 0.261, 5.801], [1.536, 3.807, 10.424], [3.339, 3.329, 12.995], [2.661, 4.949, 5.367], [9.754, 5.168, 8.74], [0.123, 4.007, 5.568], [0.716, 5.998, 11.96], [6.996, 2.559, 13.563], [4.304, 5.327, 11.694], [8.086, 7.627, 10.376], [7.172, 8.71, 6.249], [7.128, 7.821, 14.682], [4.543, 2.826, 10.702], [8.358, 9.813, 5.88], [4.127, 9.036, 5.756], [3.829, 6.07, 5.674], [2.122, 2.226, 5.373], [4.871, 6.747, 11.248], [5.009, 1.332, 10.347], [5.762, 9.239, 5.583], [9.72, 8.741, 8.779], [0.412, 4.026, 19.823], [9.268, 5.324, 19.314], [5.501, 1.518, 17.623], [3.942, 8.98, 21.951], [0.44, 5.098, 23.431], [2.189, 1.143, 23.054], [3.827, 7.965, 17.95], [7.437, 3.736, 21.961], [5.715, 5.532, 19.464], [2.19, 6.395, 23.059], [9.18, 5.146, 21.479], [7.442, 7.543, 23.486], [9.178, -0.105, 21.468], [0.44, 7.541, 23.482], [2.227, 3.879, 17.925], [0.44, 3.732, 21.956], [7.433, 6.574, 19.516], [2.094, 6.812, 17.843], [7.344, 1.223, 19.625], [5.693, 7.865, 21.67], [9.198, 9.45, 17.925], [2.189, 5.145, 21.476], [7.545, 4.359, 16.624], [9.442, 10.069, 15.904], [7.437, 2.29, 23.484], [7.439, 8.981, 21.951], [9.186, 2.619, 21.667], [7.521, 7.998, 18.069], [9.189, 7.865, 21.667], [0.439, 8.98, 21.952], [7.434, -0.152, 23.425], [0.433, 6.568, 19.714], [2.179, -0.352, 16.021], [0.418, 9.292, 19.848], [9.185, 1.145, 23.053], [5.688, 2.619, 21.67], [2.253, 0.231, 19.417], [5.691, 5.147, 21.477], [3.818, 3.936, 19.843], [3.998, 9.262, 19.668], [0.526, 2.558, 17.682], [8.186, 3.399, 14.288], [3.941, -0.154, 23.424], [2.191, 2.616, 21.664], [0.44, 2.289, 23.476], [9.224, 0.359, 19.412], [5.687, -0.104, 21.466], [3.94, 7.54, 23.481], [7.554, 4.075, 19.766], [2.19, 7.866, 21.667], [5.663, 6.797, 17.625], [5.691, 6.394, 23.064], [3.926, 6.474, 19.527], [0.429, 7.968, 18.256], [5.688, 1.141, 23.054], [7.35, 9.203, 19.747], [9.751, 5.959, 14.842], [0.432, -0.152, 23.424], [5.698, 0.148, 19.33], [3.98, 1.387, 19.614], [2.112, 5.356, 19.37], [0.39, 0.658, 16.718], [2.056, 9.376, 17.947], [0.597, 1.337, 19.433], [7.436, 5.099, 23.441], [9.188, 6.396, 23.063], [3.936, 2.288, 23.483], [3.94, 3.732, 21.958], [2.187, -0.107, 21.471], [9.247, 6.891, 17.883], [3.94, 5.098, 23.433], [4.163, 3.643, 16.148], [9.908, 4.395, 17.519], [3.798, 2.314, 14.62], [7.605, 0.572, 16.202], [3.89, 2.843, 18.182], [6.004, 3.585, 12.765], [0.285, 2.008, 13.727], [7.264, 2.753, 18.074], [5.496, 4.075, 18.115], [9.217, 4.404, 15.622], [0.488, 1.076, 12.138], [9.139, 1.93, 18.057], [5.632, 5.126, 16.138], [0.553, 8.829, 15.581], [8.063, 8.256, 15.951], [4.039, 0.483, 15.499], [6.39, 6.423, 14.797], [3.518, 8.583, 16.137], [2.567, 1.429, 17.542], [5.823, 9.416, 17.587], [6.128, 9.134, 14.613], [0.136, 3.111, 15.549], [5.879, 10.532, 15.881], [10.386, 7.246, 13.329], [1.856, 1.289, 14.514]]}, "run_times": ["melt and quench of 2 cells with the learned potential PET-MAD, 64 runs (168 atoms): 4,223 to 6,777 s each on 4 vCPUs (AMD EPYC).", "r²SCAN relaxation, 127 runs (168 atoms): 143 to 1,041 s each on 16 vCPUs (AMD EPYC, Intel Xeon).", "HSE06 single point, 4 runs (168 atoms): 606 to 761 s each on 16 vCPUs (AMD EPYC, Intel Xeon)."]}